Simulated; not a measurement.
{"formula": "Y2Ir4GeSi3", "space_group": "P-4m2", "property": "Bader charges", "method": {"name": "r²SCAN, with Bader's analysis of the density", "program": "our DFT code", "known_error": "In our tests on over 100 crystals, our DFT code's and VASP's mean charges of an element differed by 0.01 e in the median, and by about 0.3 e at most, in perchlorates, where our DFT code's match a calculation with all the electrons."}, "notes": ["Sites are numbered by element in the order of the structure's list, and are given only where an element's atoms differ by 0.05 e or more.", "A Bader charge is not an oxidation state: in a salt it's usually smaller, and in an alloy it also counts how the atoms share the space.", "Our own script averages the atoms' charges, and gives any maximum of the density on a bond between two like atoms of a non-metal or metalloid to those atoms.", "Electrons between the atoms, as in an electride, count as an atom's unless the density has a maximum there.", "The values leave out spin–orbit coupling."], "structure": {"cell": {"a": 4.13, "c": 9.867}, "sites": [["Y", "2g", 0, 0.5, 0.2523], ["Ir", "1a", 0, 0, 0], ["Ir", "1b", 0.5, 0.5, 0], ["Ir", "2g", 0, 0.5, 0.6331], ["Ge", "1c", 0.5, 0.5, 0.5], ["Si", "1d", 0, 0, 0.5], ["Si", "2g", 0, 0.5, 0.871]], "relaxed_in": "r²SCAN", "starting_structure": "a calculated one from the Alexandria database"}, "values": {"mean_charges_e": {"Y": 1.83, "Ir": -1.81, "Ge": 0.35, "Si": 1.08}, "charges_of_unlike_sites_e": {"Ir1": -1.52, "Ir2": -1.52, "Ir3": -2.1, "Si1": 0.88, "Si2": 1.18}, "mean_basin_volumes_Å3": {"Y": 14.4, "Ir": 23.4, "Ge": 13.8, "Si": 10.7}}, "ground_state": {"method": "r²SCAN", "program": "our DFT code", "energy_above_hull_meV_per_atom": 21, "magnetic_order": "none"}, "run_times": {"this_property": ["Our DFT code, r²SCAN single point with Bader charges (10 atoms, 576 k-points): 55 s on 4 vCPUs (AMD EPYC)."]}}